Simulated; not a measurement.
{"formula": "Ta2NiRh", "space_group": "P4mm", "property": "optical response and colour of a metal", "method": {"name": "r²SCAN", "program": "dft", "known_error": "In our tests on 21 metals, its reflectance near 633 nm missed the measured one by 4 percentage points in the median, but by 19 to 28 in copper, TiN and AuAl₂, and in an earlier test by 38 in VN."}, "notes": ["The spectrum is that of independent particles, without local fields or spin–orbit coupling. The free electrons' damping isn't calculated, but taken as 0.1 eV. The transitions between bands are smeared by 0.1 eV, and their lifetimes, which would smooth peaks and dips, are left out.", "A reflectance is a flat surface's at normal incidence, and the colour is that of its mirror reflection in daylight. They and ε are means over polarisations. The film is free-standing and has that mean ε, and the sunlight is AM1.5G. The sphere is far smaller than the wavelength, and a value for a range is a mean over photon energy. The dip is the lowest clear local minimum from 390 to 750 nm, and its place is only rough.", "The lowest plasmon is taken as the first energy at which ε₁ rises through zero with an ε₂ under 2, or under 5 if that zero is sharp. The strongest peak of energy loss can lie far higher. Over 8 eV ε₁ often grazes zero, so the plasmon can be many eV wide, and another zero could have counted. Its energy hasn't been tested against measurement."], "structure": {"cell": {"a": 3.179, "c": 5.971}, "sites": [["Ta", "1a", 0, 0, 0], ["Ta", "1b", 0.5, 0.5, 0.3076], ["Ni", "1a", 0, 0, 0.5104], ["Rh", "1b", 0.5, 0.5, 0.7647]], "relaxed_in": "r²SCAN", "starting_structure": "a calculated one from the Alexandria database"}, "values": {"unscreened_plasma_energy_of_free_electrons_eV": 3.87, "least_unscreened_plasma_energy_over_polarisations_eV": 2.87, "polarisation_of_plasmon_and_onset": "across c", "lowest_plasmon_eV": 16.24, "interband_onset_eV": null, "reflectance_percent": {"450 nm": 60, "550 nm": 53, "633 nm": 56, "650 nm": 56}, "permittivity_at_633_nm": {"ε1": 3.1, "ε2": 27}, "dip_in_reflectance": {"wavelength_nm": 540, "reflectance_percent": 53}, "interband_ε2": {"0.5 eV": 66, "0.75 eV": 61, "1 eV": 39, "1.25 eV": 37, "1.5 eV": 28, "2 eV": 26, "3 eV": 19, "5 eV": 12}, "colour_CIELAB": {"L*": 79, "a*": 3, "b*": -4, "C*": 5}, "sunlight_absorbed_by_an_opaque_piece_percent": 41, "daylight_through_a_10_nm_film_percent": 18, "width_of_hyperbolic_range_eV": 0.0, "absorption_of_a_small_sphere_in_water_um2_per_um3": {"400 to 700 nm": 10, "700 to 1350 nm": 4.2}, "mean_interband_ε2_from_800_to_2500_nm": 45}, "ground_state": {"method": "r²SCAN", "program": "dft", "energy_above_hull_meV_per_atom": 31, "magnetic_order": "none"}, "notes_on_the_results": {"notes": ["The free electrons' plasma energy is 3.87 eV (4.3 across c and 2.9 along c). The plasmon is given for light polarised across c, where the crystal conducts best. That polarisation's ε₁ first rises through zero at 0.96 eV, but with an ε₂ of 40 that is too damped to count as a plasmon. The lowest zero that is sharp, or has little loss, is the plasmon at 16.24 eV.", "For light polarised across c, the ε₂ of the transitions between bands is already over 1 at 0.3 eV, the lowest energy that is looked at, so no onset is given. A clear window, in which it stays under 1 just above the plasmon, is looked for only where the plasmon lies under 5 eV.", "At 633 nm, by axis, ε is −0.70 + 32i across c and 11 + 17i along c. Depending on the polarisation, it reflects 61% across c and 46% along c, a contrast of 16 points by the unrounded values.", "The absorption of a small sphere of it in water has no strong, clear peak between 0.5 and 5 eV, but rises to 43 μm² per μm³ by 5 eV. The sphere's plasmon needs ε₁ near −3.5 and a small ε₂.", "From 2.54 eV to 3.91 eV, ε₁ is negative for one polarisation and positive for another, and that is the widest of several such stretches. But to count as hyperbolic it has to be larger in size than ε₂ in both, and no such range is 0.05 eV wide. Within that stretch it comes nearest at 2.80 eV, where ε is −7.7 + 20i across c and 11 + 27i along c."]}, "run_times": {"this_property": ["r²SCAN single point with independent-particle optics (4 atoms, 968 k-points, 484-point k-mesh for the optics, 72 bands, k·p interpolation between the k-points): 42 s on 4 vCPUs (AMD EPYC)."]}}